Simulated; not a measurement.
{"formula": "PbBiO(PO4)", "space_group": "P-1", "property": "spin–orbit splittings at the band edges", "method": {"name": "r²SCAN with spin–orbit coupling", "program": "dft", "known_error": "In our tests on 11 semiconductors with no atom heavier than tellurium, r²SCAN's split-off energies were typically 5% under the measured ones (in Carrier and Wei, arXiv:cond-mat/0403409), while its gaps are usually too narrow, and its spin splittings have had only one test against measurement (Sakano et al., arXiv:1205.3005)."}, "notes": ["The bands, and so the gap, were made self-consistent with spin–orbit coupling, with no atom moved.", "The crystal has an inversion, which with time reversal keeps every level twofold, so no band's spins are split.", "Coordinates of k are in the reciprocal axes of the conventional cell.", "The remaining notes are on the crystal's structure and ground state.", "With spin–orbit coupling a gap in r²SCAN is usually too narrow, so it needn't be nearer the real one than the gap without."], "structure": {"cell": {"a": 5.894, "b": 6.939, "c": 6.992, "alpha": 106.97, "beta": 108.67, "gamma": 102.01}, "sites": [["Pb", "2i", 0.1634, 0.1181, 0.3257], ["Bi", "2i", 0.3863, 0.7293, 0.9464], ["P", "2i", 0.186, 0.6581, 0.3615], ["O", "2i", 0.0211, 0.2384, 0.6394], ["O", "2i", 0.0619, 0.42, 0.2024], ["O", "2i", 0.2604, 0.9941, 0.9619], ["O", "2i", 0.3414, 0.6695, 0.5912], ["O", "2i", 0.3737, 0.781, 0.2907]], "relaxed_in": "r²SCAN", "starting_structure": "a calculated one from the Materials Project"}, "values": {"r²SCAN_gap_without_the_coupling_eV": 3.9, "r²SCAN_gap_with_the_coupling_eV": 3.59, "valence_top_at": "near k = (0.56, −0.35, 0.1)", "conduction_bottom_at": "near k = (0.02, 0.42, −0.52)", "valence_spin_splitting_meV": 0, "valence_spin_splitting_coefficient_α_eV_Å": 0, "conduction_spin_splitting_meV": 0, "conduction_spin_splitting_coefficient_α_eV_Å": 0}, "ground_state": {"method": "r²SCAN", "program": "dft", "energy_above_hull_meV_per_atom": 0, "magnetic_order": "none"}, "notes_on_the_results": {"notes": ["Without the coupling, neither edge is a threefold level that lies clear of the other bands, so no split-off energy is given.", "The remaining notes are on the crystal's structure and ground state.", "Without spin–orbit coupling, a wide gap in r²SCAN of an oxide of Bi is typically within about 10% of the measured edge of absorption."]}, "run_times": {"this_property": ["r²SCAN+SOC single point with band energies (16 atoms, 48 k-points, with a search for the band edges over many further k-points): 19 s on 16 vCPUs (AMD EPYC)."]}}